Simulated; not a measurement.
{"series": "The resistance of grain boundaries in TiC (rock salt): symmetric tilt about [-111]", "what_changes": "the tilt angle, which is 0° on (110). A member keeps its usual name, which may be another description of the same boundary.", "about": "These values are gathered from the members' own records, and the series may have further members that aren't given here. A pair of members is compared in the methods that have both. The methods disagree on it if two put it in opposite orders, each by more than any stated margin, and it's otherwise too close to tell if one is within that margin. Signs are counted likewise. A percentage is null where the mean size is within the margin. Agreement between methods doesn't show that they're right.", "quantities": [{"quantity": "the specific resistance at 300 K, in fΩ m²", "methods_and_checks": ["Landauer transmission from plane-wave DFT, in r²SCAN, PBEsol and LAK (the meta-GGA of Lebeda, Aschebrock and Kümmel), across one flat, ordered boundary that r²SCAN relaxed from potentials' proposals. The resistance leaves out the perfect crystals' ballistic one. We found no usable measurement of the resistance of a boundary or fault in such a compound. On elemental metals' clean boundaries this method missed its lab check, as in earlier studies, since real polycrystals resisted up to several times as much."], "members": [{"member": "Σ7 (321)[-111] symmetric tilt boundary, at 38.2°", "r²SCAN": 18.7, "PBEsol": 17.5, "LAK": 17.8}, {"member": "Σ3 (112)[1-10] symmetric tilt boundary, at 60.0°", "r²SCAN": 29.9, "PBEsol": 24.5, "LAK": 31.0}], "agreement": {"margin": 0.02, "all methods": {"on_each_member's_sign": {"agree": 2, "disagree": 0}, "on_each_pair's_order": {"agree": 1, "disagree": 0}}, "PBEsol against r²SCAN": {"on_each_member's_sign": {"agree": 2, "disagree": 0}, "on_each_pair's_order": {"agree": 1, "disagree": 0}, "mean_difference": -3.3, "mean_absolute_difference_as_percent_of_the_mean_size": 13.6, "mean_absolute_difference_in_changes_between_members_as_percent_of_their_mean_size": 37.5}, "LAK against r²SCAN": {"on_each_member's_sign": {"agree": 2, "disagree": 0}, "on_each_pair's_order": {"agree": 1, "disagree": 0}, "mean_difference": 0.1, "mean_absolute_difference_as_percent_of_the_mean_size": 4.1, "mean_absolute_difference_in_changes_between_members_as_percent_of_their_mean_size": 17.9}}}]}